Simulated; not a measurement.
{"formula": "Bi12GeO20", "space_group": "I23", "property": "the electronic and static permittivities, Born charges and optical vibrations at Γ", "method": {"name": "the dielectric response, starting from the crystal as relaxed in revPBE", "program": "our DFT code", "run_in": "revPBE", "as_run": ["Our DFT code calculated the response to a field and the vibrations at Γ by perturbation theory in revPBE, for the relaxed crystal."], "by_quantity": ["birefringence: revPBE, of the electrons alone, at long wavelengths; in size", "refractive index: revPBE, of the electrons alone, at long wavelengths"], "in_general": "Perturbation theory gives the electronic permittivity and, except in most magnets, the Born charges. Where it can't take the ground state's functional, another stands in. Harmonic vibrations give the ions' part. Against measurements, r²SCAN's electronic permittivity was typically 5% off (HSE06's 2%), at worst 31% high or 66% low, and the top frequency 3%. Across 120 crystals, r²SCAN's static permittivity was typically 4% off below 20, and 21% above. Our DFT code gives the electrons' response and force constants. A repeat uses VASP. Our own scripts take slopes where runs give only forces or Berry phases, impose symmetry and sum rules, find the modes, and apply Gonze and Lee's formulas."}, "notes": ["Our DFT code calculated the response to a field and the vibrations at Γ by perturbation theory in revPBE, for the relaxed crystal."], "structure": {"cell": {"a": 10.462}, "sites": [["Bi", "24f", 0.0186, 0.1788, 0.6824], ["Ge", "2a", 0, 0, 0], ["O", "8c", 0.0998, 0.0998, 0.0998], ["O", "8c", 0.3042, 0.3042, 0.3042], ["O", "24f", 0.0111, 0.3677, 0.2572]], "relaxed_in": "revPBE", "starting_structure": "a measured one from the Crystallography Open Database"}, "values": {"electronic_permittivity": 5.99, "static_permittivity": 60.3, "refractive_index": 2.448, "birefringence": 0, "lowest_optical_vibration_at_Γ_in_cm⁻¹": 29, "highest_vibration_at_Γ_without_the_longitudinal_shift_in_cm⁻¹": 644, "highest_vibration_at_Γ_with_the_longitudinal_shift_in_cm⁻¹": 644}, "notes_on_the_results": {"notes": ["Electronic permittivity ε∞, with the ions held: 5.99. Well below the gap and above the vibrations, the mean gives a refractive index of 2.448.", "Born charges in e, as means over directions: Bi +4.17 (principal values +3.15, +4.26 and +5.09), Ge +3.18, O1 −2.61, O2 −2.80 (principal values −3.60, −3.60 and −1.19), O3 −2.63 (principal values −4.05, −2.50 and −1.35).", "Static permittivity, with the ions free and the cell held: 60.3. Of the 54.3 that the ions add to the mean, 18.8 comes from the vibration at 29 cm⁻¹ (kinetic energy 89% Bi and 11% O), 13.5 from that at 83 cm⁻¹ (60% Bi, 26% O and 14% Ge) and 7.49 from that at 38 cm⁻¹ (89% Bi). The polar vibrations' mean frequency, weighted by what each adds and taken over inverse squares, is 42 cm⁻¹.", "Optical vibrations at Γ, without the longitudinal shift, run from 29 to 644 cm⁻¹, and number 96. The lowest one's kinetic energy is 89% Bi and 11% O, and the highest one's 100% O. With the field that a long polar wave brings, the polar vibrations reach 627 cm⁻¹ at most, so the highest frequency is still the 644 of one that isn't polar."]}, "run_times": {"this_calculation": ["Our DFT code, revPBE DFPT Γ-point phonons, permittivity and Born charges with their ground state (33 atoms, 3×3×3 k-mesh, 4×4×4 k-mesh for the field's response in a reduced basis): 15 min on 16 vCPUs (Intel Xeon)."]}}